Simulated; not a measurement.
{"stack_from_the_bottom_up": "Al(111) | 7 atomic planes of N-terminated TiN(111) | Al(111)", "subject": "The electrical resistance and the adhesion of a thin crystalline layer between two conductors, as at the floor of a via in a chip's wiring.", "series": ["Conductors on both sides of 7 atomic planes of N-terminated TiN(111) (what changes is the conductor, and with it the match of the lattices)", "Liners between two crystals of Al(111) (what changes is the liner, which is one sheet, a film of about 1 nm, or a few such films)"], "method": {"structure": "Plane-wave PAW r²SCAN in our DFT code, at 0 K, with a smooth cutoff centred on 510 eV and no spin–orbit coupling. The slab has 68 atoms and 29 Å², with vacuum beyond it and a dipole correction. Its crystals share one plane lattice, at which each bulk was relaxed along the normal. Each lead's outer planes keep that bulk's spacing, and the upper ones move as one block. The rest was relaxed with 28 k-points in the plane and 0.2 eV of Gaussian smearing, without spin.", "search": "The learned potentials PET-MAD-XS and PET-MAD proposed forms, in 360 relaxations and short anneals. Those varied each crystal's translation and twin, and the number of each lead's atoms at its face (by whole formula units), which come from or go to its bulk. 2 of 2 independent searches ended within 0.01 J/m² of PET-MAD's lowest. r²SCAN relaxed 5 forms, and the lowest that kept both leads' crystals whole is given. The faces, their terminations and orientation, and the repeat were chosen, and not searched. The interfaces were kept sharp, so mixing and reaction weren't tried.", "resistance": "Landauer transmission at zero bias between two semi-infinite perfect crystals, from plane-wave PAW DFT in our DFT code, in r²SCAN, PBEsol and LAK (the meta-GGA of Lebeda, Aschebrock and Kümmel), all on one structure. The junction's potential comes from a slab of 108 atoms, with about 15 Å or more of each crystal, k-points that span 38 Å or more, a Gaussian smearing of 0.1 eV and no search for lower electronic states. Each crystal's potential comes from a bulk run of its own. The plane waves fade out smoothly around 510 eV in r²SCAN, 480 eV in PBEsol and 570 eV in LAK. The conductance per area, G, is averaged over the electrons' energies at 300 K, with the atoms at rest, and is summed over 202 inequivalent k-points in r²SCAN, on a fixed mesh of 20×20. With G₁ and G₂ the perfect crystals' ballistic conductances, the specific resistance is 1/G − (1/G₁ + 1/G₂)/2, a formula that takes the arriving electrons' directions to be randomised. 1 fΩ m² is 10⁻¹⁵ Ω m².", "adhesion": "The work of adhesion parts two materials. A bare lead is left with a perfect, pure face, for which any atoms come from or go to its bulk, and a film stays on its other side. The stack has the same layers from both ends, so only its upper side was parted. Each half keeps the stack's plane lattice, and was shaken and relaxed by r²SCAN, with no search for reconstructions. The energies are single points with 64 k-points and 0.15 eV of smearing, extrapolated to none, each with a search for lower electronic states, which tries other magnetic orders in r²SCAN only. PBEsol and RPBE use r²SCAN's structures, scaled evenly to their own mean volume of the two leads."}, "checks_and_errors": {"resistance": "This method missed its lab check. On sharp joins of 27 pairs of elemental metals, the main method differed from the resistances measured in cold, mostly sputtered multilayers by a factor of 1.8 on average, with 16 too high, and several off by over threefold. A magnet counted by a quarter of the sum of its two spins' resistances. Without the 4 pairs that mix most in those samples the mean factor was 1.6. Where two pairs' measurements differ by over 75%, it ordered them rightly 83% of the time. Through a layer of h-BN it was many orders of magnitude under the one measurement, whose transferred sheet may not have been in clean contact. We found no usable measurement for a conducting liner, a residue or a compound's join. As a second code, SIESTA with TBtrans repeated 88 of our smaller junctions in PBEsol, on the same structures and by the same formula. Of those, 53 had a liner or residue, and 81 were drawn at random. It gave no result on 2 more. It hadn't finished 2 more. Our DFT code's whole resistance differed from SIESTA's by a median 1.9%, and by at most 17%.", "adhesion": "Works of adhesion missed our lab check, on 12 similar pairs, nearly all with Cu. Clean cells at 0 K differed from the measurements, most of which were made hot, by 99% of their size on average (10 too high).", "our_tests_of_these_stacks": "In 12 stacks, longer leads with refined k-points moved the resistance by under 4%, but by 9% through graphene. In eight, denser k-points moved the work by under 1%. Relaxing 4 Å more of each lead moved the work by up to 3%, and the resistance by up to 4% in six joins and by 5, 9 and 21% through three crystalline films. In 11 such stacks drawn at random, a search of twice the effort from another seed found a form over 0.01 J/m² lower once, by 0.08 J/m². The match matters more: Mo(001) | TiN(001) | Mo(001) had about three times the resistance and twice the adhesion with Mo[100] along TiN[110], atom for atom, as with their cube axes aligned, at 8:9 cells.", "limits": "The film has no vacancies or grain boundaries, and its atoms are at rest, so it lacks a real film's own resistivity, and its resistance needn't rise with its thickness. A real liner is often amorphous, off its formula or oxidised. A small repeat has no widely spaced misfit dislocations, and fixes the crystals' orientation and strain."}, "layers_in_r²SCAN": {"lower Al": {"crystal": "fcc", "surface_cells": 4, "principal_strains_in_the_plane_percent": [2.0, 2.0], "strain_along_the_normal_percent": -1.5}, "TiN": {"crystal": "rock salt", "surface_cells": 4, "principal_strains_in_the_plane_percent": [-3.7, -3.7], "height_from_its_lowest_atom_to_its_highest_A": 7.74, "mean_and_largest_distance_of_an_atom_from_its_crystal's_site_A": [0.04, 0.11], "least_angle_between_its_closest_rows_of_metal_atoms_and_those_of_the_crystal_below_deg": 0}, "upper Al": {"crystal": "fcc", "surface_cells": 4, "principal_strains_in_the_plane_percent": [2.0, 2.0], "strain_along_the_normal_percent": -1.5, "least_angle_between_its_closest_rows_of_metal_atoms_and_those_of_the_crystal_below_deg": 0, "orientation": "the lower lead's"}, "atoms_added_to_the_lower_and_the_upper_lead's_perfect_face": [0, 0]}, "resistance": {"by_method": {"r²SCAN": {"specific_resistance_fOhm_m2": 2.53, "conductance_per_fOhm_m2": 0.3053, "perfect_crystal's_ballistic_conductance_per_fOhm_m2": 1.34, "percent_of_channels_reflected": 77.3, "change_in_the_resistance_on_every_other_k_point_percent": 5.2}, "PBEsol": {"specific_resistance_fOhm_m2": 2.38, "conductance_per_fOhm_m2": 0.3242, "perfect_crystal's_ballistic_conductance_per_fOhm_m2": 1.41, "percent_of_channels_reflected": 77.0, "program's_estimate_of_the_k_sum's_error_in_the_conductance_percent": 0.8}, "LAK": {"specific_resistance_fOhm_m2": 2.66, "conductance_per_fOhm_m2": 0.2923, "perfect_crystal's_ballistic_conductance_per_fOhm_m2": 1.32, "percent_of_channels_reflected": 77.8, "change_in_the_resistance_on_every_other_k_point_percent": 3.8}}, "range_across_methods_as_percent_of_their_mean": 11.3, "what_it_adds_to_a_via_of_10_by_10_nm_in_r²SCAN_ohm": 25.3}, "adhesion": {"TiN | upper Al": {"work_of_adhesion_J_m2": {"r²SCAN": 4.83, "PBEsol": 5.14, "RPBE": 3.75}, "work_functions_of_the_parted_faces_in_r²SCAN_eV": {"lower half": 7.42, "upper half": 4.18}}}, "with_copper_for_comparison": {"Cu(111) | 7 atomic planes of N-terminated TiN(111) | Cu(111)": {"specific_resistance_fOhm_m2": {"r²SCAN": 2.62, "PBEsol": 2.2, "LAK": 2.89}, "work_of_adhesion_J_m2": {"r²SCAN": 1.85, "PBEsol": 2.19, "RPBE": 0.94}}}, "bonds_and_charges_in_r²SCAN": {"lower Al | TiN": {"spacing_of_the_two_first_layers_A": 1.05, "their_ranges_of_heights_A": [0.0, 0.0], "pairs_of_the_two_materials": {"Al-N": {"shortest_A": 1.97, "within_2.3_A": {"per_nm2": 41.7, "mean_A": 1.97}}, "Al-Ti": {"shortest_A": 2.97, "within_3.19_A": {"per_nm2": 41.7, "mean_A": 2.97}}}, "atoms_at_the_interface": {"lower Al": {"Al": {"atoms": 4, "mean_bader_charge_e": 1.76}}, "TiN": {"N": {"atoms": 4, "mean_bader_charge_e": -2.33}}}}, "TiN | upper Al": {"spacing_of_the_two_first_layers_A": 1.05, "their_ranges_of_heights_A": [0.0, 0.0], "pairs_of_the_two_materials": {"N-Al": {"shortest_A": 1.97, "within_2.3_A": {"per_nm2": 41.7, "mean_A": 1.97}}, "Ti-Al": {"shortest_A": 2.97, "within_3.19_A": {"per_nm2": 41.7, "mean_A": 2.97}}}, "atoms_at_the_interface": {"TiN": {"N": {"atoms": 4, "mean_bader_charge_e": -2.33}}, "upper Al": {"Al": {"atoms": 4, "mean_bader_charge_e": 1.76}}}}, "the leads' deeper relaxed planes": {"lower Al": {"Al": {"atoms": 8, "mean_bader_charge_e": -0.13}}, "upper Al": {"Al": {"atoms": 8, "mean_bader_charge_e": -0.13}}}, "net_bader_charge_e_per_nm2": {"lower Al": 21.0, "TiN": -42.0, "upper Al": 21.0}}, "structure": {"about": "The relaxed slab. Its first 8 atoms and its next 8 are perfect crystal, which the lower and the upper lead continue.", "cell_A": [[5.7613, 0.0, 0.0], [-2.8806, 4.9894, 0.0], [0.0, 0.0, 42.0]], "atoms_A": [["Al", 0.0, 3.326, 8.771], ["Al", 1.44, 0.832, 8.771], ["Al", 2.881, 3.326, 8.771], ["Al", 4.321, 0.832, 8.771], ["Al", -1.44, 4.158, 6.5], ["Al", 0.0, 1.663, 6.5], ["Al", 1.44, 4.158, 6.5], ["Al", 2.881, 1.663, 6.5], ["Al", 1.509, 4.176, 32.347], ["Al", 2.949, 1.681, 32.347], ["Al", -1.372, 4.176, 32.347], ["Al", 0.068, 1.681, 32.347], ["Al", 2.949, 3.344, 34.618], ["Al", 4.389, 0.85, 34.618], ["Al", 0.068, 3.344, 34.618], ["Al", 1.509, 0.85, 34.618], ["Al", 2.904, 1.671, 13.362], ["Al", 1.464, 4.165, 13.362], ["Al", 0.024, 1.671, 13.362], ["Al", -1.417, 4.165, 13.362], ["Al", 1.456, 2.501, 11.076], ["Al", 2.896, 0.006, 11.076], ["Al", -1.425, 2.501, 11.076], ["Al", 0.015, 0.006, 11.076], ["N", -1.409, 2.503, 16.685], ["N", 1.471, 2.503, 16.686], ["N", 2.912, 0.008, 16.685], ["N", 0.031, 0.009, 16.686], ["Ti", 0.03, 1.673, 18.094], ["Ti", 2.911, 1.673, 18.093], ["Ti", 1.471, 4.167, 18.094], ["Ti", -1.41, 4.167, 18.093], ["N", 0.031, 3.335, 19.306], ["N", 2.912, 3.335, 19.306], ["N", 4.352, 0.841, 19.306], ["N", 1.472, 0.841, 19.306], ["Ti", 1.472, 2.504, 20.558], ["Ti", -1.408, 2.504, 20.558], ["Ti", 0.032, 0.009, 20.558], ["Ti", 2.912, 0.009, 20.558], ["N", 1.472, 4.166, 21.809], ["N", -1.408, 4.166, 21.809], ["N", 0.032, 1.672, 21.809], ["N", 2.913, 1.672, 21.809], ["Ti", 2.914, 3.334, 23.022], ["Ti", 0.033, 3.334, 23.022], ["Ti", 1.474, 0.84, 23.022], ["Ti", 4.354, 0.84, 23.022], ["N", 0.033, 0.009, 24.43], ["N", 2.914, 0.009, 24.43], ["N", 1.473, 2.504, 24.43], ["N", -1.407, 2.504, 24.43], ["Al", 0.033, 1.672, 25.479], ["Al", -1.407, 4.166, 25.479], ["Al", 2.914, 1.672, 25.479], ["Al", 1.474, 4.166, 25.479], ["Al", 1.482, 0.842, 27.754], ["Al", 0.041, 3.336, 27.754], ["Al", 4.362, 0.842, 27.754], ["Al", 2.922, 3.336, 27.754], ["Al", 2.932, 0.011, 30.041], ["Al", 1.492, 2.506, 30.041], ["Al", 0.051, 0.011, 30.041], ["Al", -1.389, 2.506, 30.041], ["Al", 0.031, 3.335, 15.636], ["Al", 2.911, 3.335, 15.636], ["Al", 4.352, 0.84, 15.636], ["Al", 1.471, 0.84, 15.636]]}, "run_times": ["r²SCAN relaxation of a bulk crystal, in our DFT code, 2 runs (1 to 2 atoms): 4 to 5 s each on 8 vCPUs (AMD EPYC).", "r²SCAN relaxation of the bulk crystals on their common plane lattice, in our DFT code (2 atoms): 32 s on 16 vCPUs (Intel Xeon).", "search for the stack's forms with the learned potentials PET-MAD-XS and PET-MAD, 2 runs (68 atoms): 293 to 346 s each on 16 vCPUs (AMD EPYC).", "r²SCAN relaxation of the stack, in our DFT code, 5 runs (67 to 68 atoms): 141 to 311 s each on 16 vCPUs (AMD EPYC, Intel Xeon, Intel Xeon 6975P-C).", "r²SCAN single point of a strained bulk crystal, in our DFT code (1 atoms): 9 s on 16 vCPUs (AMD EPYC).", "r²SCAN single point, in our DFT code, 3 runs (20 to 68 atoms): 49 to 920 s each on 16 vCPUs (AMD EPYC 9755, AMD EPYC 9R45, Intel Xeon).", "r²SCAN relaxation of one of the parted halves, in our DFT code, 2 runs (20 to 48 atoms): 10 to 185 s each on 16 vCPUs (AMD EPYC 9R45, Intel Xeon).", "PBEsol relaxation of a bulk crystal, in our DFT code (1 atoms): 5 s on 8 vCPUs (AMD EPYC).", "PBEsol single point, in our DFT code, 3 runs (20 to 68 atoms): 51 to 197 s each on 16 vCPUs (AMD EPYC, Intel Xeon 6975P-C).", "RPBE relaxation of a bulk crystal, in our DFT code (1 atoms): 5 s on 8 vCPUs (AMD EPYC).", "RPBE single point, in our DFT code, 3 runs (20 to 68 atoms): 32 to 496 s each on 16 vCPUs (AMD EPYC, Intel Xeon).", "r²SCAN transmission in our DFT code (108 atoms): 35 s on one H100.", "PBEsol transmission in our DFT code, 2 runs (108 atoms): 29 to 86 s each on one H100.", "LAK transmission in our DFT code (108 atoms): 38 s on one H100."]}